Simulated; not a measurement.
{"formula": "Sr3UPu2P6", "space_group": "C2/m", "property": "magnetic ground state among collinear orders", "method": {"name": "r²SCAN+rVV10", "program": "dft", "known_error": "On compounds of Ce, Yb and the actinides in our tests, it told rightly whether a magnet has a net moment or is an antiferromagnet in 29 of 41, and gave moments to 30 of 43 that have no magnetic order."}, "notes": ["The moments are spins alone, and a site's is that within a sphere whose radius is about 0.4 of its atom's shortest bond.", "A label such as P1 counts that element's sites, in the structure's order.", "The values with spin–orbit coupling rest on a further run, with no atom moved and the spins started along c. All the others leave it out. A small change in an actinide's spin doesn't show that the coupling matters little.", "A partly filled 5f shell has several states in r²SCAN, and a calculation can end in one that is up to 0.1 eV per atom above the lowest, with another gap and another ranking of the magnetic orders. In our tests, r²SCAN's volumes for metals with moments on uranium, plutonium or americium ran from 6% too small to 15% too large.", "The moments on uranium and plutonium are the spins alone, without the orbital moment, which opposes the spin and is usually as large or larger. The real moments on uranium and plutonium, and their order, may be quite different, and in many such metals they vanish. With five 5f electrons plutonium's real moment is about 1 μB at most, and with six it is zero, so a larger spin here doesn't mean a larger real moment.", "r²SCAN+rVV10 can give a metal moments that are too large, or that the real one lacks, and can choose the wrong order."], "caution": "Some of these results are doubtful; see the notes after them.", "structure": {"cell": {"a": 7.196, "b": 12.46, "c": 7.304, "beta": 109.17}, "sites": [["Sr", "2a", 0, 0, 0], ["Sr", "4g", 0, 0.3318, 0], ["U", "2d", 0, 0.5, 0.5], ["Pu", "4h", 0, 0.1662, 0.5], ["P", "4i", 0.2468, 0, 0.7154], ["P", "8j", 0.234, 0.3373, 0.7152]], "relaxed_in": "r²SCAN+rVV10", "starting_structure": "a calculated one from the Alexandria database"}, "values": {"magnetic_order": "antiferromagnetic", "kind_of_order_is_decided_in_this_method": false, "net_moment_μB_per_formula_unit": 0.0, "site_moments_μB": {"U": [1.5, -1.5], "Pu": [4.43, -4.43], "P1": [0.13, -0.13], "P2": [0.13, -0.13]}, "with_spin_orbit": {"sizes_of_spin_moments_μB": {"U": 1.37, "Pu": 4.2}}, "without_it_on_the_same_k_points": {"sizes_of_spin_moments_μB": {"U": 1.5, "Pu": 4.43}}, "list_of_orders": [{"order": "the ground state's order (spins opposed in none of the Pu–U pairs at 4.15 Å, none of the Pu–Pu pairs at 4.16 Å, half of the Pu–U pairs at 7.29 Å and half of the U–U pairs at 7.29 Å)", "energy_meV_per_magnetic_atom": -34}, {"order": "spins opposed in none of the Pu–U pairs at 4.15 Å, none of the Pu–Pu pairs at 4.16 Å, all of the Pu–U pairs at 7.29 Å and all of the U–U pairs at 7.29 Å", "energy_meV_per_magnetic_atom": -1.9}, {"order": "parallel spins", "energy_meV_per_magnetic_atom": 0}]}, "ground_state": {"method": "r²SCAN+rVV10", "program": "dft", "energy_above_hull_meV_per_atom": 0}, "notes_on_the_results": {"notes": ["By their coarse meshes of k-points, the list's energies can be several meV off.", "The magnetic order is undecided, since the lowest states are too close to rank with confidence. One of them has a net moment of 10.0 μB per formula unit, and the values are for another. Spins are parallel out to 7.19 Å, and opposed in half of the Pu–U pairs at 7.30 Å and in half of the U–U pairs at 7.30 Å. The spins form (001) layers 6.9 Å apart, two up and two down.", "This is the lowest state found from 13 collinear starts. The list's distances and energies, per U or Pu atom, are from rougher runs with fewer k-points, on the structure to which parallel spins first relaxed. With the full k-points, this state lies 0.1 meV per U or Pu atom below parallel spins. The list leaves out further states, from +2.9 up.", "Parallel spins gain 9.9 meV per U or Pu atom by a distortion that changes the crystal's symmetry, to which an opposed order led, and the comparison allows for that. Much of that gain may come from another filling of the f orbitals, and not from the atoms' moves.", "The list's differences are far larger than the final runs', so its states probably have other fillings of the orbitals, and those differences aren't couplings of the spins.", "The ground state's Fermi level lies less than 0.1 eV above a gap of about 0.4 eV, with 4 electrons between them for every 48 atoms. DFT can miss strong correlation in the 5f bands of uranium and plutonium, so the real states at the Fermi level may be quite different."]}}